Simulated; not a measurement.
{"formula": "Ti3AlC", "space_group": "Pm-3m", "property": "phonon-limited electrical resistivity", "method": {"name": "An attempt at harmonic phonons and their coupling to the electrons by linear response in r²SCAN, without spin–orbit coupling, and then at the Boltzmann equation, whose result our own script scales to the converged plasma energy", "program": "dft", "known_error": "In our tests, several metals that have been made had an imaginary phonon in PBEsol, and of the 48 that didn't, three had one in r²SCAN."}, "notes": ["The DFT code relaxed the crystal again in r²SCAN, where its volume is the same. Linear response gave its harmonic phonons and their coupling to the electrons, on a mesh that stands for a supercell 13 Å wide. The electrons' smearing of 0.4 eV, with which the phonons were calculated, can hide a weak charge-density wave."], "caution": "Some of these results are doubtful; see the notes after them.", "structure": {"cell": {"a": 4.167}, "sites": [["Ti", "3c", 0, 0.5, 0.5], ["Al", "1a", 0, 0, 0], ["C", "1b", 0.5, 0.5, 0.5]], "relaxed_in": "r²SCAN", "starting_structure": "a calculated one from the Materials Project"}, "values": {"resistivity_300K_microohm_cm": null}, "ground_state": {"method": "r²SCAN", "program": "dft", "energy_above_hull_meV_per_atom": 0, "magnetic_order": "none"}, "notes_on_the_results": {"notes": ["No value is given. In r²SCAN it has an imaginary harmonic phonon, of 5.9i meV at q = (0.5, 0.5, 0) in the reciprocal axes of the cell that is given. The crystal may distort, or be held by its atoms' own motion, or the functional may be wrong. In that phonon, Ti has 100% of the atoms' mean square displacement. Of the mean square motion between Ti and its nearest neighbours (C), nearly all is across the bonds. The run stops at the first phonon past about 2.5i meV, so any that it hadn't reached may be more strongly imaginary. There were 2 runs, in which the phonons' mesh, the k-points and the Fermi surface's mesh stood for supercells of the following widths. At 13, 38 and 100 Å, some phonons came out imaginary between the calculated wavevectors, and λ was 0.29. The run at 14, 43 and 115 Å gave this result. The last run that gave numbers is the one at 13, 38 and 100 Å.", "The run's numbers follow all the same. They may be far off.", "By the Boltzmann equation, phonons give a perfect crystal 36.8 μΩ cm at 300 K.", "Carriers, in r²SCAN: a plasma energy of 3.15 eV, 0.51 states per eV per atom at the Fermi level, and a root mean square speed of 0.33 × 10⁶ m/s.", "Scattering: λ = 0.29, and λ_tr = 0.34 with each collision counted by how much it turns the current. Half of λ_tr comes from phonons under 22.8 meV. The lifetime, by Drude's formula, is 13.4 fs.", "In μΩ cm, the resistivity is 1207 λ_tr over the square of the plasma energy in eV, times 0.91 for how fully 300 K excites the phonons, and times 1.00 for the rest: the current favours the states that scatter least, and the bands change within kT of the Fermi level. With only the temperature and the phonons' excitation changed, as in Ziman's formula, it rises by 0.393% per K at 300 K, and falls to 4.2 μΩ cm at 77 K, where that formula errs high. Half of the resistivity at 77 K comes from phonons under 18.2 meV.", "The mean free path, weighted by the current, is 4.57 nm. A square wire 8 nm wide along an edge of the cubic cell would have 60.5 μΩ cm, if its walls scatter every electron diffusely. Wires in other directions may differ: in our two tests on cubic metals, they gave up to 7% more in NiAl, and about twice as much in ReO₃.", "By Drude's formula, the resistivity is scaled from the plasma energy on the Fermi surface's mesh to the converged one. The mean free path isn't scaled, and its change with the mesh isn't given. With an eighth of the points on the mesh for the Fermi surface, the resistivity comes out within 1%, and the wire's differs by 1%. The full mesh's density of states is within 3% of the converged one. These numbers are from the run at 13, 38 and 100 Å. The phonons were calculated directly at none of the wavevectors that would double the primitive cell, so an instability there could be missed. The usual correction of the interpolated phonons, from the Fermi surface's mesh, couldn't be had, so they are interpolated plainly, which can put λ a fifth or more off."]}, "run_times": {"this_property": ["r²SCAN single point, 2 runs (5 atoms): 4 s (128 k-points) and 5 s (1,372 k-points) on 4 vCPUs (AMD EPYC).", "r²SCAN relaxation (5 atoms, 500 k-points, 2 steps): 5 s on 4 vCPUs (AMD EPYC).", "r²SCAN DFPT electron–phonon coupling with its ground state, Boltzmann resistivity and Eliashberg equations (5 atoms, 9×9×9 k-mesh, 3×3×3 q-mesh, 24×24×24 fine k- and q-mesh): 11 min on 16 vCPUs (AMD EPYC).", "r²SCAN DFPT electron–phonon coupling with its ground state, Boltzmann resistivity and Eliashberg equations, stopped early after an imaginary phonon (5 atoms, 864 k-points, 32-point q-mesh): 8.5 min on 16 vCPUs (AMD EPYC).", "Together these used 5.1 vCPU-hours."]}}